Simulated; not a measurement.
{"material": "amorphous SiO₂/largely crystalline HfO₂ with an oxide layer of 75% P and 25% In", "family": "dipole layers between amorphous silica and largely crystalline hafnia", "design": {"dopant": "P", "codopant": "In", "share": 25}, "added_cations_1e14_per_cm2": {"In": 1.81, "P": 5.44}, "method": "Learned potentials made this structure. NEP89 quenched the two films, and PET-MAD relaxed them, and then, with every mass set to 25 u, melted the middle of the stack at 5000 K, held it at 3200 K for 4.5 ps, cooled it to 1400 K in 9 ps and then to 100 K, and relaxed it. r²SCAN at 500 eV (PAW, Γ point, dipole correction) then relaxed it for up to 12 steps, towards 0.12 eV/Å. Atoms tagged 0 stayed where the potentials put them, and those tagged 2 moved as one body. The undoped stacks' and crystalline oxides' values were calculated beforehand in the DFT code, with the same PAW files. A threshold shift is the vacuum step of a blank, which is the same stack with a layer of HfO₂, less this stack's. In trials with P alone, no chain of bonds joined the silica to the hafnia in 3 of 16 cells. The shift of such a cell is that of two separate faces with the oxide between them, and not of a bonded gate stack.", "check_against_measurements": "This method missed its check: for six elements, differences between mean shifts were 0.32 V off, where 0.25 was allowed and predicting no change gives 0.44. That supports a large change's direction, and not its size. The other quantities are unchecked. No measured shift was compared for In. No measured shift was compared for P.", "limits": "There is no silicon channel, gate metal or fixed charge, and the layer was put at the interface by hand. The potentials have no explicit long-range electrostatics. PET-MAD's energies favour large dipoles more than r²SCAN's do, so it probably exaggerates differences between layers. The slab's free faces can set its gap. The melt's height is fixed by an assumed volume for each oxide, which the added thickness mostly repeats.", "note": "This is one small glass. Its step scatters from glass to glass by 0.6 to 1.2 V, depending on the layer, so only the mean of many is a prediction. A state's shares are as the DFT code divides it among the atoms, and another division would give other shares.", "zero_of_the_shifts": "The blank only adds HfO₂ to HfO₂, which should shift nothing, yet its vacuum step lies 0.26 ± 0.05 V from that of the stack with no layer, for an unknown cause. So the zero of these shifts is unsure by about that much, and those from the blank were mostly more negative than the measured ones.", "threshold_shift_of_all_cells_V": {"mean": -0.354, "standard_error": 0.098, "cells": 124, "mean_from_the_stack_with_no_layer": -0.081}, "left_out_of_the_mean_because": "the gap was under 0.2 eV", "r2SCAN": {"vacuum_step_hafnia_less_silica_eV": -0.062, "slab_gap_eV": 0.094, "highest_filled_state_shares": {"O": 0.95, "Si": 0.0, "Hf": 0.05, "P": 0.0, "In": 0.0}, "lowest_empty_state_shares": {"O": 0.41, "Si": 0.0, "Hf": 0.0, "P": 0.03, "In": 0.56}, "threshold_shift_V": -1.36, "largest_force_left_eV_per_angstrom": 1.099, "dopants": {"In": {"effective_coordination_number": 3.93, "oxygen_bond_angstrom": 2.123, "share_of_its_oxygens_on_Si": 0.0, "share_of_its_oxygens_on_Hf": 0.56}, "P": {"effective_coordination_number": 3.93, "oxygen_bond_angstrom": 1.539, "share_of_its_oxygens_on_Si": 0.13, "share_of_its_oxygens_on_Hf": 0.61}}, "Si_O_Si_bridges": 46, "oxygens_on_one_Si": 4, "O_O_bonds": 0}, "structure_from_the_learned_potentials": {"cell_angstrom": [10.5, 10.5, 30.0], "elements": "O O Si O O O O O O Si Si O Si Si Si O O O Si O O O Si O O O Si Si O O Si O O O Si O Si O O Si O O O O O Si O Si O Si Si O O Si Si Si O O O O O Si O O O O Si Si O O O O Hf Hf O Hf O O Hf O Hf O O Hf Hf O Hf O Hf O O O O O O Hf O O O O O Hf O Hf O O Hf Hf O O Hf O O O O O O O O O Hf O O O O Hf O O Hf Hf Hf O O Hf O Hf Hf O O O O O Hf O O O P O P O O O In O P O In P O O P O O O O O O O P O", "tags": "10000100011111010100010000011110100100011101110110011100100100010010101011121212111122212122221111112211112121212221212212112212111122222222112211111111111111111111111111", "positions_angstrom": [[5.423, 4.354, 10.17], [2.27, 1.735, 8.366], [4.449, 5.534, 6.168], [8.019, 7.15, 5.175], [8.524, 3.012, 6.4], [10.139, 5.44, 10.337], [5.318, 6.712, 5.427], [0.569, 9.319, 8.615], [6.514, 10.289, 7.666], [2.946, 0.789, 9.462], [2.474, 7.865, 11.825], [5.909, 8.496, 9.759], [0.222, 2.681, 12.509], [2.166, 0.403, 12.223], [6.81, 8.898, 8.483], [9.38, 2.616, 13.354], [5.598, 1.404, 5.802], [8.329, 9.054, 9.089], [6.651, 0.181, 6.067], [6.735, 7.722, 7.373], [9.37, 0.597, 7.819], [3.653, 0.997, 12.566], [8.494, 4.187, 7.512], [1.124, 5.967, 8.291], [9.398, 8.479, 6.866], [2.342, 7.92, 7.144], [1.857, 1.486, 6.778], [9.474, 3.946, 10.169], [4.343, 1.308, 10.061], [2.188, 6.549, 12.763], [6.419, 3.865, 11.381], [7.057, 4.287, 8.213], [3.56, 4.3, 12.852], [2.818, 5.676, 6.074], [5.484, 4.293, 8.557], [1.018, 4.061, 12.888], [4.62, 2.615, 6.3], [8.17, 0.663, 5.631], [8.886, 5.684, 7.096], [5.568, 8.658, 11.343], [5.107, 3.04, 14.493], [4.073, 8.033, 11.527], [1.88, 10.378, 6.546], [2.026, 9.292, 12.512], [10.341, 2.807, 10.93], [1.124, 6.005, 9.913], [4.791, 5.529, 7.763], [2.211, 4.977, 12.305], [5.711, 10.228, 11.686], [1.972, 9.331, 7.779], [1.638, 6.504, 6.824], [7.965, 3.976, 10.851], [1.081, 1.356, 12.936], [4.844, 4.504, 13.788], [9.27, 1.555, 6.496], [6.573, 7.714, 5.753], [1.595, 7.479, 10.475], [0.367, 1.914, 6.219], [4.869, 4.063, 5.568], [5.991, 2.338, 11.783], [4.868, 2.918, 7.902], [9.285, 6.987, 6.214], [3.149, 9.836, 8.771], [6.072, 4.742, 12.731], [9.59, 3.572, 8.54], [6.321, 9.27, 5.281], [4.943, 1.128, 11.565], [9.541, 9.507, 8.122], [1.889, 0.613, 10.652], [3.066, 2.214, 5.98], [2.162, 4.976, 10.665], [0.346, 6.641, 5.822], [4.71, 4.372, 20.743], [7.623, 0.033, 16.135], [1.597, 6.422, 19.091], [3.164, 0.698, 23.288], [6.71, 0.42, 21.031], [8.414, 9.789, 22.809], [1.358, 4.856, 20.516], [6.663, 7.384, 24.822], [8.651, 0.69, 19.986], [7.576, 7.241, 18.786], [2.731, 3.33, 20.787], [8.678, 4.451, 20.576], [10.164, 5.945, 23.299], [3.16, 4.571, 24.772], [8.417, 3.28, 24.395], [10.138, 5.789, 21.228], [4.915, 8.532, 24.393], [0.051, 3.64, 16.252], [1.415, 7.061, 23.006], [4.912, 1.816, 23.002], [4.914, 7.063, 23.004], [3.162, 9.821, 24.756], [10.29, 1.329, 18.934], [9.032, 2.921, 15.226], [0.031, 3.284, 20.818], [10.03, 7.523, 18.111], [4.746, 5.614, 19.114], [5.158, 2.645, 19.93], [10.162, 7.383, 24.822], [3.164, 5.944, 23.299], [10.232, 0.644, 21.252], [1.347, 1.719, 20.571], [3.111, 0.608, 21.18], [4.547, 0.129, 18.575], [6.663, 5.948, 23.296], [4.858, 10.271, 20.632], [10.168, 2.131, 24.815], [6.901, 4.304, 17.913], [8.414, 8.535, 24.394], [1.422, 4.057, 18.516], [8.419, 4.54, 22.816], [1.418, 1.815, 22.997], [1.409, 9.787, 22.808], [7.409, 0.757, 18.082], [6.666, 9.827, 24.765], [7.959, 2.644, 19.895], [4.919, 9.788, 22.81], [10.169, 4.573, 24.773], [3.424, 7.186, 19.26], [3.164, 2.128, 24.822], [4.593, 8.379, 20.292], [8.326, 6.987, 13.856], [4.91, 4.537, 22.816], [4.913, 3.28, 24.397], [9.427, 4.98, 18.789], [6.664, 4.574, 24.767], [0.339, 5.611, 17.588], [6.293, 6.095, 17.823], [6.421, 2.483, 18.49], [3.176, 5.911, 21.096], [8.412, 7.064, 23.004], [10.166, 0.696, 23.289], [6.664, 2.134, 24.818], [1.414, 8.531, 24.393], [6.664, 0.698, 23.29], [3.166, 7.381, 24.825], [10.163, 9.825, 24.764], [8.415, 1.815, 23.002], [7.126, 6.542, 16.014], [6.692, 5.108, 21.012], [1.417, 3.28, 24.395], [1.414, 4.536, 22.814], [4.514, 5.585, 14.975], [2.273, 1.109, 18.693], [8.725, 8.217, 18.372], [7.419, 9.265, 14.449], [8.331, 6.12, 15.172], [7.129, 2.452, 15.927], [8.94, 8.956, 12.407], [2.868, 0.151, 16.529], [0.875, 2.31, 17.559], [2.645, 9.03, 18.441], [3.555, 6.614, 15.815], [3.357, 7.861, 15.007], [1.434, 9.074, 15.496], [7.877, 8.427, 13.258], [4.902, 2.511, 16.943], [6.59, 7.946, 12.403], [5.61, 2.151, 15.66], [8.249, 8.898, 17.07], [4.434, 6.948, 17.092], [2.279, 5.936, 16.277], [9.67, 6.243, 15.857], [5.685, 0.672, 15.33], [8.107, 4.686, 14.718], [8.831, 9.236, 19.492], [3.111, 10.445, 18.013], [9.262, 0.987, 15.755]]}, "structure_after_r2SCAN": {"cell_angstrom": [10.5, 10.5, 30.0], "elements": "O O Si O O O O O O Si Si O Si Si Si O O O Si O O O Si O O O Si Si O O Si O O O Si O Si O O Si O O O O O Si O Si O Si Si O O Si Si Si O O O O O Si O O O O Si Si O O O O Hf Hf O Hf O O Hf O Hf O O Hf Hf O Hf O Hf O O O O O O Hf O O O O O Hf O Hf O O Hf Hf O O Hf O O O O O O O O O Hf O O O O Hf O O Hf Hf Hf O O Hf O Hf Hf O O O O O Hf O O O P O P O O O In O P O In P O O P O O O O O O O P O", "tags": "10000100011111010100010000011110100100011101110110011100100100010010101011121212111122212122221111112211112121212221212212112212111122222222112211111111111111111111111111", "positions_angstrom": [[5.445, 4.341, 10.17], [2.27, 1.735, 8.366], [4.449, 5.534, 6.168], [8.019, 7.15, 5.175], [8.524, 3.012, 6.4], [10.131, 5.448, 10.338], [5.318, 6.712, 5.427], [0.569, 9.319, 8.615], [6.514, 10.289, 7.666], [2.931, 0.781, 9.464], [2.473, 7.872, 11.844], [5.889, 8.464, 9.73], [0.279, 2.674, 12.46], [2.189, 0.37, 12.239], [6.81, 8.898, 8.483], [9.397, 2.582, 13.246], [5.598, 1.404, 5.802], [8.324, 9.056, 9.086], [6.651, 0.181, 6.067], [6.735, 7.722, 7.373], [9.37, 0.597, 7.819], [3.688, 0.946, 12.554], [8.494, 4.187, 7.512], [1.124, 5.967, 8.291], [9.398, 8.479, 6.866], [2.342, 7.92, 7.144], [1.857, 1.486, 6.778], [9.511, 3.936, 10.156], [4.32, 1.327, 10.053], [2.257, 6.531, 12.78], [6.465, 3.809, 11.335], [7.057, 4.287, 8.213], [3.584, 4.23, 12.714], [2.818, 5.676, 6.074], [5.484, 4.293, 8.557], [1.041, 4.066, 12.881], [4.62, 2.615, 6.3], [8.17, 0.663, 5.631], [8.886, 5.684, 7.096], [5.564, 8.653, 11.307], [5.015, 2.881, 14.396], [4.058, 8.066, 11.514], [1.88, 10.378, 6.546], [2.018, 9.27, 12.597], [10.437, 2.818, 10.88], [1.104, 6.029, 9.908], [4.791, 5.529, 7.763], [2.229, 4.971, 12.263], [5.743, 10.219, 11.616], [1.972, 9.331, 7.779], [1.638, 6.504, 6.824], [8.008, 3.922, 10.837], [1.134, 1.369, 12.94], [4.857, 4.333, 13.665], [9.27, 1.555, 6.496], [6.573, 7.714, 5.753], [1.57, 7.489, 10.516], [0.367, 1.914, 6.219], [4.869, 4.063, 5.568], [6.027, 2.292, 11.742], [4.868, 2.918, 7.902], [9.285, 6.987, 6.214], [3.149, 9.836, 8.771], [6.125, 4.652, 12.71], [9.59, 3.572, 8.54], [6.321, 9.27, 5.281], [4.955, 1.105, 11.528], [9.541, 9.507, 8.122], [1.899, 0.55, 10.67], [3.066, 2.214, 5.98], [2.158, 4.997, 10.634], [0.346, 6.641, 5.822], [4.915, 4.109, 20.587], [7.843, 0.07, 15.929], [1.831, 6.219, 18.896], [3.402, 0.545, 23.099], [6.939, 0.261, 20.832], [8.652, 9.637, 22.62], [1.569, 4.682, 20.352], [6.9, 7.232, 24.633], [8.852, 0.523, 19.929], [7.993, 7.215, 18.381], [2.977, 3.18, 20.553], [8.906, 4.29, 20.459], [10.401, 5.793, 23.11], [3.398, 4.418, 24.584], [8.655, 3.128, 24.206], [10.377, 5.623, 21.026], [5.153, 8.38, 24.204], [0.093, 3.748, 16.063], [1.653, 6.909, 22.818], [5.15, 1.663, 22.813], [5.152, 6.911, 22.815], [3.4, 9.669, 24.567], [10.471, 1.086, 18.769], [9.042, 3.034, 15.07], [0.264, 3.112, 20.582], [10.485, 7.612, 17.776], [5.006, 5.372, 18.947], [5.427, 2.405, 19.779], [10.4, 7.231, 24.633], [3.402, 5.792, 23.11], [10.479, 0.486, 21.067], [1.57, 1.541, 20.359], [3.326, 0.456, 20.948], [4.662, -0.029, 18.343], [6.901, 5.795, 23.107], [5.076, 10.147, 20.457], [10.406, 1.978, 24.627], [7.188, 4.144, 17.497], [8.652, 8.382, 24.205], [1.475, 3.892, 18.282], [8.657, 4.387, 22.627], [1.656, 1.662, 22.808], [1.647, 9.634, 22.62], [7.488, 0.622, 17.856], [6.904, 9.674, 24.576], [8.23, 2.494, 19.66], [5.157, 9.635, 22.621], [10.406, 4.421, 24.584], [3.676, 6.889, 19.211], [3.402, 1.975, 24.633], [4.806, 8.262, 20.003], [8.425, 7.086, 13.755], [5.147, 4.385, 22.628], [5.151, 3.128, 24.208], [9.489, 4.971, 18.623], [6.902, 4.421, 24.578], [0.412, 5.472, 17.458], [6.614, 5.921, 17.762], [6.678, 2.385, 18.321], [3.43, 5.75, 20.913], [8.65, 6.912, 22.816], [10.404, 0.543, 23.1], [6.902, 1.981, 24.629], [1.652, 8.378, 24.204], [6.902, 0.546, 23.101], [3.404, 7.229, 24.636], [10.401, 9.672, 24.575], [8.653, 1.662, 22.813], [7.132, 6.57, 15.865], [6.936, 4.908, 20.696], [1.654, 3.127, 24.206], [1.652, 4.383, 22.625], [4.518, 5.464, 14.831], [2.423, 1.054, 18.416], [9.106, 8.23, 18.032], [7.622, 9.412, 14.208], [8.368, 6.188, 15.036], [7.193, 2.277, 15.533], [8.972, 8.906, 12.114], [2.914, -0.067, 16.288], [0.691, 2.213, 17.331], [2.697, 8.904, 18.16], [3.857, 6.598, 15.656], [3.72, 7.943, 14.96], [1.997, 8.55, 16.184], [7.958, 8.465, 13.056], [5.073, 2.403, 16.838], [6.595, 7.95, 12.368], [5.647, 1.984, 15.512], [8.694, 8.949, 16.731], [4.668, 6.717, 16.974], [2.379, 6.33, 16.064], [9.689, 6.268, 15.763], [5.698, 0.501, 15.256], [8.153, 4.765, 14.536], [9.133, 9.165, 19.218], [3.233, 10.379, 17.833], [9.507, 1.172, 15.851]]}, "run_times": ["melt and quench of 2 cells with the learned potential PET-MAD, 64 runs (170 atoms): 2,141 to 4,055 s each on 4 vCPUs (AMD EPYC, Intel Xeon).", "r²SCAN relaxation, 128 runs (170 atoms): 120 to 1,456 s each on 16 vCPUs (AMD EPYC, Intel Xeon).", "HSE06 single point, 4 runs (170 atoms): 403 to 1,291 s each on 16 vCPUs (AMD EPYC, Intel Xeon)."]}